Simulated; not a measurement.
{"formula": "Ti4GeN3", "space_group": "P6_3/mmc", "property": "electric field gradients and quadrupole couplings", "method": {"name": "r²SCAN", "program": "dft", "known_error": "In our tests on 74 crystals, 83 quadrupole couplings of various elements lay typically 10% from the measured ones, and within 25% four times in five, though small ones can be far off."}, "notes": ["The gradients are for atoms at rest. Vzz is the tensor's principal value of largest size. A coupling is the size of eQVzz/h, for the isotope's tabulated quadrupole moment Q (Stone, IAEA, INDC(NDS)-0833, 2021). A site's number counts its element's sites in the structure's order."], "caution": "Some of these results are doubtful; see the notes after them.", "values": {"sites": {"Ti1": {"Vzz_1e21_V_per_m2": 0.77, "asymmetry": 0.0, "isotope": "49Ti", "quadrupole_coupling_size_MHz": 4.59, "highest_NQR_line_MHz": 0.983}, "Ti2": {"Vzz_1e21_V_per_m2": 0.02}, "Ge": {"Vzz_1e21_V_per_m2": -20.0, "asymmetry": 0.0, "isotope": "73Ge", "quadrupole_coupling_size_MHz": 94.9, "highest_NQR_line_MHz": 15.8}, "N1": {"Vzz_1e21_V_per_m2": -0.26, "asymmetry": 0.0, "Vzz_axis": "along c", "isotope": "14N", "quadrupole_coupling_size_MHz": 0.127, "highest_NQR_line_MHz": 0.095}, "N2": {"Vzz_1e21_V_per_m2": 0.19, "asymmetry": 0.0, "Vzz_axis": "along c", "isotope": "14N", "quadrupole_coupling_size_MHz": 0.096, "highest_NQR_line_MHz": 0.072}}}, "structure": {"cell": {"a": 3.008, "c": 22.652}, "sites": [["Ti", "4e", 0, 0, 0.1582], ["Ti", "4f", "1/3", "2/3", 0.055], ["Ge", "2c", "1/3", "2/3", 0.25], ["N", "2a", 0, 0, 0], ["N", "4f", "1/3", "2/3", 0.6078]], "relaxed_in": "r²SCAN", "starting_structure": "a calculated one, made by putting other elements into a structure from the Materials Project or the Crystallography Open Database and relaxing it with the learned potential PET-OMat"}, "ground_state": {"method": "r²SCAN", "program": "dft", "energy_above_hull_meV_per_atom": 10, "magnetic_order": "none"}, "notes_on_the_results": {"notes": ["At N1, a coarser mesh of k-points changes the gradient by 6%.", "At N2, a coarser mesh of k-points changes the gradient by 10%.", "By Löwdin's projections, N1's p orbital along the axis of Vzz holds 1.44 electrons, and the two across it 1.44 each on average; N2's p orbital along the axis of Vzz holds 1.42 electrons, and the two across it 1.42 each on average. These counts move charge from anions to cations, so they compare only between sites with like neighbours, and to about 0.03 electron. In our tests an imbalance of under 0.2 electron followed the gradient poorly.", "At Ti1, Ti2 and Ge, a coarser mesh of k-points may change the gradient by up to a quarter, or by 0.04 × 10²¹ V/m² where it is small.", "At Ti2 the asymmetry comes out as 0.00, and 49Ti's coupling and highest NQR line as 0.137 and 0.029 MHz. Only Vzz is given as a value, and it shows only that the gradient is near zero, since in a metal so small a one may be mostly the k-mesh's noise."]}, "run_times": {"this_property": ["r²SCAN single point with electric field gradients (16 atoms, 1,323 k-points): 9 s on 16 vCPUs (AMD EPYC).", "r²SCAN single point with electric field gradients (16 atoms, 768 k-points): 25 s on 4 vCPUs (Intel Xeon).", "r²SCAN single point (16 atoms, 768 k-points): 22 s on 4 vCPUs (AMD EPYC).", "Together these used 5.5 vCPU-minutes."]}}